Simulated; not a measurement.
{"material": "amorphous SiO₂/largely crystalline HfO₂ with an oxide layer of 75% Nb and 25% Ac", "family": "dipole layers between amorphous silica and largely crystalline hafnia", "design": {"dopant": "Ac", "codopant": "Nb", "share": 75}, "added_cations_1e14_per_cm2": {"Ac": 1.81, "Nb": 5.44}, "method": "Learned potentials made this structure. NEP89 quenched the two films, and PET-MAD relaxed them, and then, with every mass set to 25 u, melted the middle of the stack at 5000 K, held it at 3200 K for 4.5 ps, cooled it to 1400 K in 9 ps and then to 100 K, and relaxed it. r²SCAN at 500 eV (PAW, Γ point, dipole correction) then relaxed it for up to 12 steps, towards 0.12 eV/Å. Atoms tagged 0 stayed where the potentials put them, and those tagged 2 moved as one body. The undoped stacks' and crystalline oxides' values were calculated beforehand in the DFT code, with the same PAW files. A threshold shift is the vacuum step of a blank, which is the same stack with a layer of HfO₂, less this stack's.", "check_against_measurements": "This method missed its check: for six elements, differences between mean shifts were 0.32 V off, where 0.25 was allowed and predicting no change gives 0.44. That supports a large change's direction, and not its size. The other quantities are unchecked. No measured shift was compared for Ac. No measured shift was compared for Nb.", "limits": "There is no silicon channel, gate metal or fixed charge, and the layer was put at the interface by hand. The potentials have no explicit long-range electrostatics. PET-MAD's energies favour large dipoles more than r²SCAN's do, so it probably exaggerates differences between layers. The slab's free faces can set its gap. The melt's height is fixed by an assumed volume for each oxide, which the added thickness mostly repeats.", "note": "This is one small glass. Its step scatters from glass to glass by 0.6 to 1.2 V, depending on the layer, so only the mean of many is a prediction. A state's shares are as the DFT code divides it among the atoms, and another division would give other shares.", "zero_of_the_shifts": "The blank only adds HfO₂ to HfO₂, which should shift nothing, yet its vacuum step lies 0.26 ± 0.05 V from that of the stack with no layer, for an unknown cause. So the zero of these shifts is unsure by about that much, and those from the blank were mostly more negative than the measured ones. This layer's mean shift is negative from the blank and positive from the stack with no layer, so the calculation doesn't show which way it moves a threshold.", "threshold_shift_of_all_cells_V": {"mean": -0.181, "standard_error": 0.074, "cells": 128, "mean_from_the_stack_with_no_layer": 0.084}, "r2SCAN": {"vacuum_step_hafnia_less_silica_eV": -0.03, "slab_gap_eV": 2.876, "highest_filled_state_shares": {"Si": 0.0, "O": 0.94, "Hf": 0.05, "Nb": 0.0, "Ac": 0.0}, "lowest_empty_state_shares": {"Si": 0.03, "O": 0.35, "Hf": 0.01, "Nb": 0.61, "Ac": 0.0}, "threshold_shift_V": -0.932, "largest_force_left_eV_per_angstrom": 0.113, "dopants": {"Ac": {"effective_coordination_number": 6.49, "oxygen_bond_angstrom": 2.553, "share_of_its_oxygens_on_Si": 0.08, "share_of_its_oxygens_on_Hf": 0.54}, "Nb": {"effective_coordination_number": 4.39, "oxygen_bond_angstrom": 1.898, "share_of_its_oxygens_on_Si": 0.26, "share_of_its_oxygens_on_Hf": 0.56}}, "Si_O_Si_bridges": 44, "oxygens_on_one_Si": 8, "O_O_bonds": 0}, "structure_from_the_learned_potentials": {"cell_angstrom": [10.5, 10.5, 30.0], "elements": "Si O Si O O Si Si O Si O O O O Si O Si O O O O Si O Si O O Si Si Si O O O O Si O O Si O O O Si O O O Si O Si O O O O O O O Si Si O O O O O O O Si Si Si O Si O O Si O O Hf Hf Hf Hf Hf O O O Hf Hf O Hf Hf O O O O O O Hf O O O O O O Hf Hf O Hf O O O O O O Hf O O O Hf O Hf O Hf Hf O O O O O Hf O Hf O O O O O Hf Hf O Hf Hf O O O O O O O O O Nb O Nb O Ac O O O O O Ac O Nb O O O Nb O Nb O O Nb O O O", "tags": "11110010100100000000010111100001010100101010001010110011000111111111001122212222211122112112121211111212111212122212112122121212122112212111212211111111111111111111111111", "positions_angstrom": [[7.222, 4.805, 9.155], [4.372, 4.973, 11.891], [9.496, 1.143, 11.199], [10.204, 0.639, 12.585], [0.617, 8.298, 5.826], [5.634, 7.336, 8.507], [5.804, 4.312, 11.635], [6.863, 6.361, 8.957], [10.139, 7.663, 11.093], [8.092, 10.269, 7.903], [0.619, 5.64, 5.962], [5.031, 7.979, 9.835], [3.835, 1.949, 5.336], [0.667, 4.243, 6.792], [4.625, 6.351, 7.681], [8.202, 0.136, 6.308], [4.425, 3.103, 7.578], [7.179, 9.641, 5.496], [0.771, 4.534, 8.391], [8.822, 2.155, 8.537], [4.677, 1.736, 8.416], [6.04, 4.08, 10.037], [8.435, 2.931, 7.17], [2.292, 10.097, 9.967], [8.59, 7.214, 11.269], [3.077, 5.871, 11.533], [3.313, 0.544, 10.788], [1.352, 7.004, 6.422], [7.817, 1.752, 6.185], [5.42, 7.312, 5.335], [9.778, 3.491, 6.47], [10.375, 9.039, 10.315], [3.579, 0.453, 5.979], [5.904, 2.891, 12.463], [2.006, 3.444, 6.36], [4.663, 8.41, 11.335], [9.753, 10.49, 5.828], [1.272, 7.04, 8.056], [3.43, 7.448, 11.775], [5.799, 8.831, 5.901], [4.392, 10.005, 11.376], [2.869, 7.014, 5.874], [2.596, 1.248, 12.056], [7.788, 0.97, 8.951], [6.238, 1.427, 8.74], [0.658, 9.84, 6.324], [8.524, 4.801, 10.143], [2.009, 0.063, 5.769], [0.251, 6.413, 10.268], [0.725, 9.852, 7.933], [5.878, 8.243, 12.369], [7.055, 0.072, 13.118], [3.978, 0.544, 7.557], [3.627, 3.347, 6.182], [0.517, 6.064, 13.147], [0.171, 1.071, 10.07], [5.976, 8.555, 7.494], [4.214, 4.76, 5.583], [7.401, 4.099, 7.693], [1.872, 5.428, 12.512], [0.353, 7.592, 12.558], [3.93, 1.713, 9.864], [8.476, 5.605, 11.581], [1.274, 5.868, 9.171], [6.654, 9.001, 13.555], [7.021, 5.234, 12.215], [0.756, 10.138, 9.508], [9.639, 4.633, 16.588], [4.566, 9.791, 5.418], [4.319, 6.324, 6.078], [8.183, 0.474, 10.45], [2.665, 5.618, 9.972], [6.786, 4.382, 23.134], [9.374, 2.629, 24.232], [4.123, 9.631, 24.225], [2.473, 4.556, 19.12], [9.376, 9.628, 24.23], [8.227, 0.882, 24.658], [5.377, 6.13, 22.649], [2.656, 6.131, 22.845], [1.54, 4.382, 23.136], [7.777, 4.459, 19.317], [4.924, 1.203, 18.633], [0.058, 2.61, 20.433], [9.373, 6.127, 24.231], [5.418, 4.384, 24.608], [9.205, 1.005, 20.646], [1.339, 4.442, 20.885], [0.167, 7.884, 24.598], [7.412, 1.276, 17.281], [8.807, 10.019, 15.767], [1.54, 7.882, 23.128], [1.124, 0.924, 21.039], [8.226, 4.382, 24.66], [3.904, 8.91, 19.202], [0.166, 4.377, 24.606], [9.304, 4.364, 20.7], [3.841, 3.496, 17.719], [5.192, 5.941, 20.571], [8.72, 2.678, 16.69], [2.13, 7.877, 17.218], [6.789, 7.876, 23.13], [0.982, 6.154, 18.786], [2.653, 2.634, 22.848], [6.53, 0.832, 21.015], [3.904, 0.789, 20.991], [1.196, 9.522, 19.061], [0.128, 2.624, 22.65], [4.991, 2.348, 20.615], [7.908, 6.128, 22.838], [6.223, 7.853, 20.93], [5.374, 2.64, 22.649], [6.79, 0.882, 23.13], [2.653, 9.632, 22.837], [10.355, 9.773, 20.548], [5.416, 0.883, 24.597], [7.74, 0.85, 19.249], [5.12, 9.795, 20.581], [8.227, 7.874, 24.658], [1.382, 2.829, 18.8], [7.902, 2.633, 22.843], [2.976, 7.885, 24.655], [6.591, 4.509, 21.057], [4.124, 2.633, 24.235], [1.304, 7.778, 20.903], [1.537, 0.881, 23.131], [1.676, 10.108, 14.456], [2.976, 0.88, 24.656], [8.897, 6.204, 18.948], [0.125, 9.633, 22.644], [5.417, 7.882, 24.601], [7.663, 7.88, 19.272], [1.959, 2.52, 16.765], [2.976, 4.385, 24.665], [4.125, 6.132, 24.234], [10.279, 6.186, 20.521], [5.376, 9.627, 22.642], [5.184, 1.71, 15.924], [4.05, 4.112, 20.38], [6.415, 6.085, 19.057], [0.132, 6.127, 22.651], [2.624, 0.711, 16.894], [0.167, 0.876, 24.604], [7.899, 9.629, 22.848], [0.05, 1.831, 16.553], [2.295, 7.927, 19.062], [9.072, 2.74, 18.753], [1.398, 1.058, 13.502], [8.036, 2.516, 14.676], [4.75, 9.951, 16.924], [9.027, 9.692, 18.853], [1.877, 4.718, 16.92], [7.119, 7.99, 17.237], [3.466, 6.376, 19.55], [5.956, 9.113, 14.99], [0.544, 9.877, 16.783], [6.504, 9.661, 19.089], [0.418, 5.869, 16.645], [1.749, 2.456, 14.637], [9.683, 5.239, 12.63], [6.558, 2.755, 19.335], [5.539, 2.644, 17.431], [8.698, 2.439, 11.858], [7.38, 1.915, 13.127], [7.057, 3.91, 17.203], [9.842, 7.611, 16.459], [8.209, 8.35, 15.796], [0.674, 6.058, 14.747], [7.947, 8.053, 13.906], [9.169, 7.954, 20.753]]}, "structure_after_r2SCAN": {"cell_angstrom": [10.5, 10.5, 30.0], "elements": "Si O Si O O Si Si O Si O O O O Si O Si O O O O Si O Si O O Si Si Si O O O O Si O O Si O O O Si O O O Si O Si O O O O O O O Si Si O O O O O O O Si Si Si O Si O O Si O O Hf Hf Hf Hf Hf O O O Hf Hf O Hf Hf O O O O O O Hf O O O O O O Hf Hf O Hf O O O O O O Hf O O O Hf O Hf O Hf Hf O O O O O Hf O Hf O O O O O Hf Hf O Hf Hf O O O O O O O O O Nb O Nb O Ac O O O O O Ac O Nb O O O Nb O Nb O O Nb O O O", "tags": "11110010100100000000010111100001010100101010001010110011000111111111001122212222211122112112121211111212111212122212112122121212122112212111212211111111111111111111111111", "positions_angstrom": [[7.182, 4.795, 9.156], [4.31, 4.991, 11.895], [9.461, 1.047, 11.255], [10.196, 0.432, 12.572], [0.617, 8.298, 5.826], [5.634, 7.336, 8.507], [5.72, 4.293, 11.606], [6.863, 6.361, 8.957], [10.068, 7.639, 11.079], [8.092, 10.269, 7.903], [0.619, 5.64, 5.962], [4.946, 7.971, 9.787], [3.835, 1.949, 5.336], [0.667, 4.243, 6.792], [4.625, 6.351, 7.681], [8.202, 0.136, 6.308], [4.425, 3.103, 7.578], [7.179, 9.641, 5.496], [0.771, 4.534, 8.391], [8.822, 2.155, 8.537], [4.677, 1.736, 8.416], [5.955, 4.108, 9.996], [8.435, 2.931, 7.17], [2.244, 10.121, 9.99], [8.522, 7.177, 11.245], [3.003, 5.88, 11.562], [3.278, 0.568, 10.804], [1.352, 7.004, 6.422], [7.817, 1.752, 6.185], [5.42, 7.312, 5.335], [9.778, 3.491, 6.47], [10.322, 9.006, 10.283], [3.579, 0.453, 5.979], [5.788, 2.83, 12.336], [2.006, 3.444, 6.36], [4.584, 8.401, 11.291], [9.753, 10.49, 5.828], [1.272, 7.04, 8.056], [3.334, 7.468, 11.742], [5.799, 8.831, 5.901], [4.351, 10.0, 11.353], [2.869, 7.014, 5.874], [2.591, 1.293, 12.072], [7.788, 0.97, 8.951], [6.238, 1.427, 8.74], [0.658, 9.84, 6.324], [8.464, 4.749, 10.157], [2.009, 0.063, 5.769], [0.186, 6.401, 10.24], [0.725, 9.852, 7.933], [5.823, 8.16, 12.264], [6.931, -0.034, 13.096], [3.978, 0.544, 7.557], [3.627, 3.347, 6.182], [0.42, 6.059, 13.171], [0.1, 1.048, 10.08], [5.976, 8.555, 7.494], [4.214, 4.76, 5.583], [7.401, 4.099, 7.693], [1.807, 5.454, 12.557], [0.267, 7.579, 12.546], [3.917, 1.71, 9.852], [8.405, 5.574, 11.587], [1.244, 5.872, 9.178], [6.517, 8.895, 13.517], [6.95, 5.181, 12.205], [0.713, 10.129, 9.519], [9.182, 4.521, 16.387], [4.566, 9.791, 5.418], [4.319, 6.324, 6.078], [8.135, 0.451, 10.45], [2.609, 5.604, 9.999], [5.93, 4.182, 23.136], [8.518, 2.429, 24.234], [3.267, 9.432, 24.227], [1.737, 4.362, 19.209], [8.52, 9.429, 24.232], [7.371, 0.683, 24.66], [4.521, 5.93, 22.651], [1.8, 5.931, 22.847], [0.684, 4.182, 23.138], [7.044, 4.296, 19.349], [4.53, 0.908, 18.544], [-0.723, 2.44, 20.421], [8.517, 5.928, 24.234], [4.561, 4.185, 24.61], [8.375, 0.885, 20.418], [0.514, 4.272, 20.9], [-0.689, 7.684, 24.6], [6.876, 1.192, 17.269], [8.207, 9.788, 16.002], [0.684, 7.682, 23.13], [0.258, 0.688, 21.025], [7.37, 4.182, 24.662], [2.977, 8.795, 19.235], [-0.69, 4.178, 24.608], [8.471, 4.2, 20.817], [3.28, 3.184, 17.909], [4.405, 5.76, 20.584], [8.253, 2.615, 16.762], [1.409, 7.532, 17.191], [5.933, 7.677, 23.132], [0.222, 5.918, 18.794], [1.797, 2.434, 22.85], [5.711, 0.602, 21.013], [3.119, 0.728, 20.84], [0.217, 9.213, 18.916], [-0.728, 2.424, 22.652], [4.301, 2.244, 20.568], [7.051, 5.928, 22.84], [5.41, 7.645, 20.966], [4.518, 2.44, 22.651], [5.934, 0.682, 23.132], [1.797, 9.433, 22.839], [9.483, 9.591, 20.501], [4.56, 0.684, 24.599], [6.795, 0.52, 19.164], [4.24, 9.642, 20.59], [7.371, 7.675, 24.66], [0.764, 2.583, 18.906], [7.046, 2.434, 22.846], [2.12, 7.686, 24.657], [5.743, 4.264, 21.061], [3.268, 2.434, 24.237], [0.526, 7.586, 20.894], [0.681, 0.682, 23.133], [1.753, 9.927, 14.388], [2.12, 0.68, 24.658], [8.131, 6.022, 18.985], [-0.731, 9.433, 22.646], [4.561, 7.682, 24.603], [6.87, 7.655, 19.329], [1.423, 2.254, 16.943], [2.12, 4.185, 24.667], [3.269, 5.932, 24.236], [9.48, 5.978, 20.54], [4.52, 9.428, 22.644], [4.564, 1.516, 15.881], [3.242, 3.955, 20.505], [5.627, 5.864, 19.068], [-0.724, 5.927, 22.653], [2.048, 0.433, 17.022], [-0.689, 0.677, 24.606], [7.043, 9.429, 22.85], [-0.486, 1.625, 16.61], [1.457, 7.724, 19.079], [8.569, 2.909, 18.696], [1.38, 0.901, 13.5], [7.644, 2.42, 14.667], [4.202, 9.66, 16.851], [8.066, 9.384, 18.953], [1.337, 4.467, 17.033], [6.38, 7.755, 17.238], [2.702, 6.216, 19.566], [5.68, 8.935, 14.889], [0.081, 9.599, 16.498], [5.583, 9.322, 19.068], [-0.012, 5.734, 16.62], [1.411, 2.204, 14.748], [9.62, 5.21, 12.609], [5.937, 2.566, 19.325], [4.995, 2.45, 17.368], [8.693, 2.322, 11.97], [7.211, 1.816, 13.074], [6.447, 3.76, 17.165], [9.224, 7.33, 16.496], [7.597, 8.128, 15.897], [0.488, 6.053, 14.767], [7.776, 7.962, 13.933], [8.371, 7.731, 20.827]]}, "run_times": ["melt and quench of 2 cells with the learned potential PET-MAD, 64 runs (170 atoms): 3,037 to 6,193 s each on 4 vCPUs (AMD EPYC, Intel Xeon).", "r²SCAN relaxation, 128 runs (170 atoms): 350 to 2,711 s each on 16 vCPUs (AMD EPYC, Intel Xeon).", "HSE06 single point, 4 runs (170 atoms): 1,071 to 3,193 s each on 16 vCPUs (AMD EPYC, Intel Xeon)."]}